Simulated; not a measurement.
{"series": "Wet etching of Si(OH)₂–O in the ring Si(OH)₂O(Si(OH)₂O)₃, with 3 further water molecules", "what_changes": "the etchant", "about": "These values are gathered from the members' own records, and the series may have further members that aren't given here. A pair of members is compared in the methods that have both. The methods disagree on it if two put it in opposite orders, each by more than any stated margin, and it's otherwise too close to tell if one is within that margin. Signs are counted likewise. A percentage is null where the mean size is within the margin. Agreement between methods doesn't show that they're right.", "quantities": [{"quantity": "the free-energy barrier at 25 °C, in kJ/mol, as the largest rise from the separate reactants, their complex or an intermediate", "methods_and_checks": ["Each cluster is a free molecule, whose name gives the bond that breaks after a dash, or as atoms 1 and 2 of its SMILES, and one step's rate isn't a film's etch rate. The functionals' values are def2-TZVPD single points by PySCF 2.15.1, in SMD water unless another continuum is named, on B3LYP-D4's structures, which a learned potential proposed, and with B3LYP-D4's vibrations. Any CCSD(T) is Psi4 1.11's DLPNO, with MP2's correction to the basis limit and ωB97M-V's solvation. The separate reactants are the cluster alone, and the etchant with its waters, each at 1 mol/L but for water, which is pure. Every method's barrier is along the path whose top is the lowest found by ωB97M-V, though it may start from a minimum beside that path, and every method's highest free energy is on that same path, which needn't be the lowest by the other methods. These calculations missed their check against measurements. ωB97M-V's barriers are 13 kJ/mol (17%) off on average for molecules in water, and order 49 of 53 clearly different pairs rightly, but its differences are about as far off as the measured ones are large. Against films' etch rates it's 27 kJ/mol (30%) off for Si, Ge and their compounds, and 44 (54%) too low for metals' oxides. It orders only 24 of 35 clear pairs of films rightly, and wrongly makes nitride faster than silica in dilute HF, and Ge slower than Si in H₂O₂.", {"for": ["OH⁻", "H₃O⁺ (hydrolysis)", "water, helped by H₃PO₄"], "about": "Water's own path also runs in such a bath, so a barrier above water's doesn't mean that this etchant slows the step."}, {"for": ["H₃O⁺ (hydrolysis)"], "about": "H₃O⁺ has to stay beside the bond, and one of its own few waters attacks, so its barrier is probably higher than in a bath. "}, {"for": ["HF with H₃O⁺"], "about": "The etchant's parts start together, and the cost of bringing them together from a dilute bath is left out."}], "members": [{"member": "water", "note": "Associative.", "ωB97M-V": 81.8, "PBE0-D3(BJ)": 86.9, "r²SCAN-D4": 79.4, "LC-ωPBE-D3(BJ)": 80.8, "ωB97M-V in C-PCM": 90.2}, {"member": "OH⁻", "note": "Associative.", "ωB97M-V": 51.1, "PBE0-D3(BJ)": 60.1, "r²SCAN-D4": 56.0, "LC-ωPBE-D3(BJ)": 56.4, "ωB97M-V in C-PCM": 48.7}, {"member": "H₃O⁺ (hydrolysis)", "note": "Associative.", "PBE0-D3(BJ)": 84.1, "r²SCAN-D4": 81.1, "LC-ωPBE-D3(BJ)": 87.9, "ωB97M-V in C-PCM": 81.9}, {"member": "HF", "note": "Associative.", "ωB97M-V": 53.1, "r²SCAN-D4": 51.2, "LC-ωPBE-D3(BJ)": 55.5, "ωB97M-V in C-PCM": 63.4}, {"member": "F⁻", "note": "Associative.", "ωB97M-V": 47.9, "PBE0-D3(BJ)": 58.3, "r²SCAN-D4": 53.3, "LC-ωPBE-D3(BJ)": 56.2, "ωB97M-V in C-PCM": 51.4}, {"member": "HF₂⁻", "note": "Associative.", "ωB97M-V": 46.1, "PBE0-D3(BJ)": 54.7, "r²SCAN-D4": 47.7, "LC-ωPBE-D3(BJ)": 52.2, "ωB97M-V in C-PCM": 47.0}, {"member": "HF with H₃O⁺", "note": "Associative. Its zero leaves out the coming together of HF and H₃O⁺ from a dilute bath, whose free energy is +21 kJ/mol by ωB97M-V at 1 mol/L, from three waters round each.", "ωB97M-V": 45.3, "PBE0-D3(BJ)": 45.7, "r²SCAN-D4": 39.9, "LC-ωPBE-D3(BJ)": 48.3, "ωB97M-V in C-PCM": 52.5}, {"member": "H₃PO₄", "note": "Associative.", "ωB97M-V": 63.9, "PBE0-D3(BJ)": 75.2, "r²SCAN-D4": 68.9, "LC-ωPBE-D3(BJ)": 65.6, "ωB97M-V in C-PCM": 64.3}, {"member": "water, helped by H₃PO₄", "note": "Associative.", "ωB97M-V": 75.6, "PBE0-D3(BJ)": 85.9, "r²SCAN-D4": 77.4, "LC-ωPBE-D3(BJ)": 74.6, "ωB97M-V in C-PCM": 80.8}]}, {"quantity": "the path's highest free energy above the separate reactants at 25 °C, in kJ/mol", "methods_and_checks": ["Each cluster is a free molecule, whose name gives the bond that breaks after a dash, or as atoms 1 and 2 of its SMILES, and one step's rate isn't a film's etch rate. The functionals' values are def2-TZVPD single points by PySCF 2.15.1, in SMD water unless another continuum is named, on B3LYP-D4's structures, which a learned potential proposed, and with B3LYP-D4's vibrations. Any CCSD(T) is Psi4 1.11's DLPNO, with MP2's correction to the basis limit and ωB97M-V's solvation. The separate reactants are the cluster alone, and the etchant with its waters, each at 1 mol/L but for water, which is pure. Every method's barrier is along the path whose top is the lowest found by ωB97M-V, though it may start from a minimum beside that path, and every method's highest free energy is on that same path, which needn't be the lowest by the other methods. These calculations missed their check against measurements. ωB97M-V's barriers are 13 kJ/mol (17%) off on average for molecules in water, and order 49 of 53 clearly different pairs rightly, but its differences are about as far off as the measured ones are large. Against films' etch rates it's 27 kJ/mol (30%) off for Si, Ge and their compounds, and 44 (54%) too low for metals' oxides. It orders only 24 of 35 clear pairs of films rightly, and wrongly makes nitride faster than silica in dilute HF, and Ge slower than Si in H₂O₂.", {"for": ["OH⁻", "H₃O⁺ (hydrolysis)", "water, helped by H₃PO₄"], "about": "Water's own path also runs in such a bath, so a barrier above water's doesn't mean that this etchant slows the step."}, {"for": ["H₃O⁺ (hydrolysis)"], "about": "H₃O⁺ has to stay beside the bond, and one of its own few waters attacks, so its barrier is probably higher than in a bath. "}, {"for": ["HF with H₃O⁺"], "about": "The etchant's parts start together, and the cost of bringing them together from a dilute bath is left out."}], "members": [{"member": "water", "ωB97M-V": 74.0, "PBE0-D3(BJ)": 70.3, "r²SCAN-D4": 61.7, "LC-ωPBE-D3(BJ)": 71.2, "ωB97M-V in C-PCM": 81.9}, {"member": "OH⁻", "ωB97M-V": 0.6, "PBE0-D3(BJ)": 4.3, "r²SCAN-D4": -2.9, "LC-ωPBE-D3(BJ)": 9.6, "ωB97M-V in C-PCM": -9.0}, {"member": "H₃O⁺ (hydrolysis)", "PBE0-D3(BJ)": 84.1, "r²SCAN-D4": 81.1, "LC-ωPBE-D3(BJ)": 87.9, "ωB97M-V in C-PCM": 81.9}, {"member": "HF", "ωB97M-V": 53.1, "PBE0-D3(BJ)": 54.0, "r²SCAN-D4": 44.7, "LC-ωPBE-D3(BJ)": 55.5, "ωB97M-V in C-PCM": 63.4}, {"member": "F⁻", "ωB97M-V": 32.4, "PBE0-D3(BJ)": 34.2, "r²SCAN-D4": 23.5, "LC-ωPBE-D3(BJ)": 45.9, "ωB97M-V in C-PCM": 25.3}, {"member": "HF₂⁻", "ωB97M-V": 31.9, "PBE0-D3(BJ)": 32.4, "r²SCAN-D4": 19.9, "LC-ωPBE-D3(BJ)": 42.6, "ωB97M-V in C-PCM": 27.6}, {"member": "HF with H₃O⁺", "ωB97M-V": 45.3, "PBE0-D3(BJ)": 45.7, "r²SCAN-D4": 39.9, "LC-ωPBE-D3(BJ)": 48.3, "ωB97M-V in C-PCM": 52.5}, {"member": "H₃PO₄", "ωB97M-V": 56.9, "PBE0-D3(BJ)": 54.8, "r²SCAN-D4": 47.0, "LC-ωPBE-D3(BJ)": 56.6, "ωB97M-V in C-PCM": 52.8}, {"member": "water, helped by H₃PO₄", "ωB97M-V": 61.2, "PBE0-D3(BJ)": 55.0, "r²SCAN-D4": 46.1, "LC-ωPBE-D3(BJ)": 56.2, "ωB97M-V in C-PCM": 63.5}]}, {"quantity": "the free energy of the whole reaction with the neutral reagent, between separate molecules with no explicit water at 25 °C, in kJ/mol", "methods_and_checks": ["Each cluster is a free molecule, whose name gives the bond that breaks after a dash, or as atoms 1 and 2 of its SMILES, and one step's rate isn't a film's etch rate. The functionals' values are def2-TZVPD single points by PySCF 2.15.1, in SMD water unless another continuum is named, on B3LYP-D4's structures, which a learned potential proposed, and with B3LYP-D4's vibrations. Any CCSD(T) is Psi4 1.11's DLPNO, with MP2's correction to the basis limit and ωB97M-V's solvation. The separate reactants are the cluster alone, and the etchant with its waters, each at 1 mol/L but for water, which is pure.", "Against eight measured equilibria, ωB97M-V's net reactions are 28 kJ/mol (109%) too favourable for the four in which HF replaces a borate's OH, and 6 (47%) off on average for the rest.", {"for": ["HF"], "about": "Against the NBS tables (Wagman et al., J. Phys. Chem. Ref. Data 11, Suppl. 2, 1982), ωB97M-V in SMD hydrates a lone HF 14 kJ/mol (43%) too weakly, and a water 4 kJ/mol (16%) too strongly, which by itself makes the side with HF too high."}], "members": [{"member": "water", "ωB97M-V": 18.2, "PBE0-D3(BJ)": 13.9, "r²SCAN-D4": 12.4, "LC-ωPBE-D3(BJ)": 20.3, "CCSD(T)": 18.5, "ωB97M-V in C-PCM": 16.5}, {"member": "HF", "ωB97M-V": -14.3, "PBE0-D3(BJ)": -16.8, "r²SCAN-D4": -22.0, "LC-ωPBE-D3(BJ)": -10.8, "CCSD(T)": -14.7, "ωB97M-V in C-PCM": -13.0}, {"member": "H₃PO₄", "ωB97M-V": 1.4, "PBE0-D3(BJ)": -8.1, "r²SCAN-D4": -7.8, "LC-ωPBE-D3(BJ)": -1.5, "ωB97M-V in C-PCM": -2.1}], "agreement": {"margin": 4.0, "all methods": {"on_each_member's_sign": {"agree": 2, "disagree": 0, "too_close_to_tell": 1}, "on_each_pair's_order": {"agree": 3, "disagree": 0}}, "PBE0-D3(BJ) against ωB97M-V": {"on_each_member's_sign": {"agree": 2, "disagree": 0, "too_close_to_tell": 1}, "on_each_pair's_order": {"agree": 3, "disagree": 0}, "mean_difference": -5.43, "mean_absolute_difference_as_percent_of_the_mean_size": 48.1, "mean_absolute_difference_in_changes_between_members_as_percent_of_their_mean_size": 21.5}, "r²SCAN-D4 against ωB97M-V": {"on_each_member's_sign": {"agree": 2, "disagree": 0, "too_close_to_tell": 1}, "on_each_pair's_order": {"agree": 3, "disagree": 0}, "mean_difference": -7.57, "mean_absolute_difference_as_percent_of_the_mean_size": 67.0, "mean_absolute_difference_in_changes_between_members_as_percent_of_their_mean_size": 10.5}, "LC-ωPBE-D3(BJ) against ωB97M-V": {"on_each_member's_sign": {"agree": 2, "disagree": 0, "too_close_to_tell": 1}, "on_each_pair's_order": {"agree": 3, "disagree": 0}, "mean_difference": 0.9, "mean_absolute_difference_as_percent_of_the_mean_size": 25.1, "mean_absolute_difference_in_changes_between_members_as_percent_of_their_mean_size": 19.7}, "ωB97M-V in C-PCM against ωB97M-V": {"on_each_member's_sign": {"agree": 2, "disagree": 0, "too_close_to_tell": 1}, "on_each_pair's_order": {"agree": 3, "disagree": 0}, "mean_difference": -1.3, "mean_absolute_difference_as_percent_of_the_mean_size": 19.2, "mean_absolute_difference_in_changes_between_members_as_percent_of_their_mean_size": 14.8}, "CCSD(T) against ωB97M-V": {"on_each_member's_sign": {"agree": 2, "disagree": 0}, "on_each_pair's_order": {"agree": 1, "disagree": 0}, "mean_difference": -0.05, "mean_absolute_difference_as_percent_of_the_mean_size": 2.2, "mean_absolute_difference_in_changes_between_members_as_percent_of_their_mean_size": 2.2}}}]}